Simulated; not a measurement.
{"formula": "K2MnGeSe4", "space_group": "I-42m", "property": "orbital make-up of the electronic states", "method": {"name": "r²SCAN+rVV10, with Löwdin's projections of the states", "program": "our DFT code", "known_error": "In our tests on 61 crystals, our DFT code and VASP agreed within 0.05 eV on a centre and 1 point on a share nine times in ten, but another choice of orbitals often changes a share by 10 to 60% of itself, and typically moves a centre by 0.1 eV, or by 0.3 for an early metal's d and 0.7 for a metal's p."}, "notes": ["Our DFT code projects the states on free atoms' orbitals, made orthogonal by Löwdin's method, and our own script averages over energy, so counts and shares are approximate.", "A shell's centre is the mean energy of the middle 80% of its filled states, over all its element's atoms, and its marks are the means around their 10% and 90% points. Its count includes its share of the bonds, so a formally empty shell has one too.", "Energies are from the valence-band top, and states are counted down to −12 eV, or −17 for K 3p, Ge 4s, Ge 4p and Se 4p. A shell may have gaps between its marks, so its centre is a mean and needn't be a level. Weight in a distant band can pull a mark far out, and the centre too.", "The shares of the highest filled and the lowest empty state are means over any states that are degenerate with them. Those within 0.3 eV can differ, since a flatter band nearby can outweigh that state.", "The rest of the states lies in shells that aren't named, such as most elements' outer s, or in no orbital, as between the atoms. Most metals' empty p shells aren't projected on, so their neighbours' counts and shares take in part of that weight.", "These states are calculated without spin–orbit coupling, which would split Se 4p.", "The remaining notes are on the crystal's structure and ground state.", "Without a U, the gap in r²SCAN+rVV10 of a compound with moments on an open d shell can be several times too narrow.", "r²SCAN+rVV10 can choose the wrong magnetic order, or give one to a crystal that really has none."], "structure": {"cell": {"a": 7.953, "c": 6.614}, "sites": [["K", "4c", 0, 0.5, 0], ["Mn", "2a", 0, 0, 0], ["Ge", "2b", 0, 0, 0.5], ["Se", "8i", 0.1639, 0.1639, 0.2722]], "relaxed_in": "r²SCAN+rVV10", "starting_structure": "a calculated one from the Alexandria database"}, "values": {"filled_shells": {"K 3p": {"electrons_per_atom": 6.0, "centre_eV": -13.58, "lower_mark_eV": -14.0, "upper_mark_eV": -13.2}, "Mn 3d": {"electrons_per_atom": 5.3, "centre_eV": -2.48, "lower_mark_eV": -3.5, "upper_mark_eV": -0.6}, "Ge 4s": {"electrons_per_atom": 1.3, "centre_eV": -9.21, "lower_mark_eV": -13.8, "upper_mark_eV": -7.1}, "Ge 4p": {"electrons_per_atom": 2.3, "centre_eV": null, "lower_mark_eV": null, "upper_mark_eV": -2.5}, "Se 4p": {"electrons_per_atom": 4.8, "centre_eV": -2.01, "lower_mark_eV": -4.3, "upper_mark_eV": -0.6}}, "shares_within_0.3_eV_of_the_valence_band_top_percent": {"Se 4p": 74, "Mn 3d": 22, "Ge 4p": 1, "the rest": 3}, "shares_within_0.3_eV_of_the_conduction_band_bottom_percent": {"Se 4p": 46, "Ge 4s": 29, "Mn 3d": 15, "the rest": 10}, "shares_of_the_highest_filled_state_percent": {"Se 4p": 74, "Mn 3d": 23, "the rest": 3}, "shares_of_the_lowest_empty_state_percent": {"Se 4p": 47, "Ge 4s": 32, "Mn 3d": 9, "the rest": 12}}, "ground_state": {"method": "r²SCAN+rVV10", "program": "our DFT code", "energy_above_hull_meV_per_atom": 0, "magnetic_order": "antiferromagnetic"}, "notes_on_the_results": {"notes": ["Part of Ge 4p lies far down, among the s bands, which pull its lower mark down to −12.4 eV, and can pull its centre too, which comes out at −5.46 eV, so neither is given as a value.", "The highest energy at which K 3p holds most of the states is −13.07 eV, and the next band begins 0.55 eV above that."]}, "run_times": {"this_property": ["Our DFT code, r²SCAN+rVV10 single point with density of states (16 atoms, 48 k-points, 486-point k-mesh for the density of states, spin-polarised): 2.4 min on 16 vCPUs (Intel Xeon)."]}}